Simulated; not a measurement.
{"formula": "Ba3In4Ge4", "space_group": "Immm", "property": "relaxed structure and formation energy", "method": {"name": "r²SCAN", "program": "dft", "known_error": "On alloys and other crystals with few anions or none in our tests, it missed measured formation enthalpies by 0.05 eV per atom and volumes by 1.5% on average. Its competing phases and elements may have used any of our builds. Put on one zero, their energies agreed within 0.13 meV per atom in nine of ten, but about one magnetic run in fifty ended in another state."}, "notes": ["A learned potential took the relaxation's first steps, and DFT finished it. No distortion of lower symmetry was looked for, except any that an order of spins or orbitals brings, so the crystal may be unstable against one.", "The hull is built from a list of measured and predicted phases of these elements, in the same method. Most of those were relaxed by a learned potential and then loosely by DFT, which in a few left the potential's cell as it was.", "The states at the Fermi level are averaged over about 0.1 eV.", "A label such as Ba1 counts that element's sites, in the structure's order.", "The formation energy is relative to bcc Ba, tetragonal In and diamond Ge.", "Our list of phases has no other structure of this formula, so none was compared."], "caution": "Some of these results are doubtful; see the notes after them.", "structure": {"cell": {"a": 5.258, "b": 7.605, "c": 15.849}, "sites": [["Ba", "2a", 0, 0, 0], ["Ba", "4j", 0.5, 0, 0.3774], ["In", "8l", 0, 0.3009, 0.33], ["Ge", "4h", 0, 0.1708, 0.5], ["Ge", "4i", 0, 0, 0.2132]], "relaxed_in": "r²SCAN", "before_relaxation": {"source": "a calculated one from the Alexandria database", "space_group": "Immm", "cell": {"a": 5.288, "b": 7.65, "c": 16.073}, "sites": [["Ba", "2a", 0, 0, 0], ["Ba", "4j", 0.5, 0, 0.3777], ["In", "8l", 0, 0.3002, 0.3288], ["Ge", "4h", 0, 0.1717, 0.5], ["Ge", "4i", 0, 0, 0.2116]]}}, "values": {"formation_energy_eV_per_atom": -0.458, "energy_above_hull_meV_per_atom": 119, "cohesive_energy_eV_per_atom": 3.3, "band_gap_eV": 0.0, "states_at_fermi_level_per_eV_per_atom": 0.28, "unenhanced_sommerfeld_coefficient_mJ_per_K2_per_mol_of_atoms": 0.66, "density_g_per_cm3": 6.09, "volume_Å3_per_atom": 28.81, "magnetic_order": "none", "dimensions_of_bonding": 3, "is_polar": false, "nearest_neighbours_Å": {"Ge–Ge": 2.6, "In–Ge": 2.87, "Ba–Ge": 3.38}, "neighbours": {"Ba1": "6 Ge (2 at 3.38 and 4 at 3.63 Å), 8 In at 4.06 Å and 4 Ba at 4.27 Å", "Ba2": "8 Ge (4 at 3.52, 2 at 3.70 and 2 at 4.06 Å), 6 In (4 at 3.57 and 2 at 3.62 Å) and 3 Ba (1 at 3.88 and 2 at 4.27 Å)", "In": "4 Ge (1 at 2.87, 1 at 2.94 and 2 at 3.11 Å), 1 In at 3.03 Å and 5 Ba (2 at 3.57, 1 at 3.62 and 2 at 4.06 Å) [2 more In at 3.73 Å]", "Ge1": "1 Ge at 2.60 Å, 2 In at 2.87 Å and 6 Ba (4 at 3.52 and 2 at 3.63 Å)", "Ge2": "6 In (2 at 2.94 and 4 at 3.11 Å) and 5 Ba (1 at 3.38, 2 at 3.70 and 2 at 4.06 Å)"}, "lowest_mixture_of_other_formulas": [{"formula": "BaGe2", "space_group": "Pnma", "share_of_atoms": 0.545, "formation_energy_eV_per_atom": -0.631, "structure_is_from": "the Materials Project"}, {"formula": "BaIn4", "space_group": "I4/mmm", "share_of_atoms": 0.455, "formation_energy_eV_per_atom": -0.513, "structure_is_from": "the Materials Project"}], "energy_above_that_mixture_meV_per_atom": 119}, "notes_on_the_results": {"notes": ["In a separate calculation of its elastic constants at 0 K, a strain lowered the structure's energy, so it came out mechanically unstable. These values are for it undistorted.", "No moments survive from a start with parallel spins.", "Its electrons could fill whole bands, but these overlap the next by at least 1.51 eV."]}, "run_times": {"relaxation_and_ground_state": ["The learned potential PET-MAD, first guess at the structure, which DFT may not use (11 atoms): 8 s on 4 vCPUs (AMD EPYC).", "r²SCAN single point, 3 runs (11 atoms): from 15 s (120 k-points, light settings) to 26 s (120 k-points, spin-polarised, light settings) on 4 vCPUs (Intel Xeon), summing to 62 s.", "r²SCAN single point (11 atoms, 320 k-points): 13 s on 16 vCPUs (Intel Xeon).", "r²SCAN relaxation, 2 runs (11 atoms): 17 s (135 k-points, 5 steps) and 30 s (320 k-points, 4 steps) on 16 vCPUs (Intel Xeon).", "r²SCAN single point with band energies (11 atoms, 135 k-points, bands at 136 k-points): 12 s on 16 vCPUs (Intel Xeon).", "Together these used 24 vCPU-minutes."]}}